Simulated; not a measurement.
{"material": "amorphous In₉₅Ge₅ oxide", "family": "amorphous oxide semiconductors", "design": {"base": "In", "second": "Ge", "second_percent": 5, "third": null, "third_percent": 0, "fourth": null, "fourth_percent": 0}, "nominal_atomic_percent": {"Ge": 1.98, "In": 37.62, "O": 60.4}, "method": "One cell of this glass, which learned potentials quenched from the melt and DFT then relaxed. One cell's values scatter about the glass's. Springs kept the hot anions from pairing. So fast a quench leaves more disorder than a real glass has, and the composition may really crystallise or unmix. VASP then calculated the cells in r²SCAN+rVV10 at one k-point, without spin. A learned potential proposes how the ions follow a strain or a field, and directions in which it slides are pinned. That can leave one cell's modulus a fifth too high. The moduli are Voigt's averages, an upper bound. Neighbours are counted within 1.32 times the cation's usual distance to its three nearest anions, and their means are over the cations. The mean bond length averages each kind of bond's median. The formation energy is from the elements' crystals and molecules, with no correction. The electrons' responses are plain r²SCAN's. The spectrum is of independent electrons on a finer mesh, with the empty bands raised by HSE06's shift. Tauc's line is fitted where α is 30,000 to 200,000 per cm, and no gap is given where it ends well below the cells' lowest transitions. The index is at 633 nm, from ε∞ in a finite field, with that spectrum's dispersion.", "check_against_measurements": {"summary": "Against measurements on dense films and bulk glasses of oxides and oxynitrides, this method's mean error, and its root-mean-square error in a change, were: density 1% low and 5% (45 cases); Young's modulus 18% low and 21% (29 cases); index 1% high and 3% (34 cases); dielectric constant κ 3% low and 37% (76 cases); Tauc gap 13% low and 23% (31 cases, and 1 with no value). Over amorphous materials of all sorts, they were 1% high and 2% for 50 bond lengths, and 1% high and 13% for 53 coordination numbers. No formation energy or thermal conductivity was compared.", "properties": {"density": {"bar": "met", "least_change_taken_as_resolved": "12%"}, "Young's modulus": {"bar": "missed, with an error in a change of 21% (23% among films), against a bar of 11% and 64% for predicting no change", "least_change_taken_as_resolved": "26%"}, "refractive index": {"bar": "missed, with an error in a change of 4.1% among films, against a bar of 3.5% and 19% for predicting no change", "least_change_taken_as_resolved": "7%"}, "dielectric constant κ": {"bar": "missed, with an error in a change of 37% (45% among films), against a bar of 15% and 90% for predicting no change", "least_change_taken_as_resolved": "57%"}, "mean bond length": {"bar": "missed, with an error in a change of 2.7% among films, against a bar of 2% and 22% for predicting no change", "least_change_taken_as_resolved": "4%"}, "mean coordination number": {"bar": "missed, with an error in a change of 13% (15% among films), against a bar of 10% and 69% for predicting no change", "least_change_taken_as_resolved": "17%"}}}, "atoms_in_the_cell": {"Ge": 2, "In": 38, "O": 61}, "density_g_per_cm3": 6.695, "youngs_modulus_gpa": 99.115, "mean_coordination": 5.4, "mean_bond_length_angstrom": 2.139, "formation_energy_ev_per_atom": -1.768, "bulk_modulus_gpa": 104.991, "shear_modulus_gpa": 36.91, "failures": [], "structure_from_the_learned_potential": {"cubic_cell_side_angstrom": 11.111, "positions_angstrom": {"Ge": [[10.216, 10.588, 2.309], [3.339, 6.814, 3.189]], "In": [[0.375, 9.109, 7.391], [7.269, 1.503, 8.908], [1.819, 1.117, 1.089], [8.474, 2.673, 0.373], [7.282, 9.734, 7.25], [4.257, 0.627, 10.201], [1.513, 3.574, 5.784], [10.205, 7.784, 10.591], [2.464, 6.739, 6.568], [4.613, 4.574, 4.472], [8.454, 6.965, 2.065], [4.721, 1.878, 2.566], [6.054, 7.944, 4.544], [1.878, 1.279, 8.182], [9.446, 8.864, 4.716], [10.441, 5.781, 4.94], [10.19, 0.288, 9.426], [1.669, 11.045, 4.666], [4.76, 1.548, 6.226], [10.475, 4.329, 8.301], [1.787, 9.601, 10.201], [7.51, 3.959, 6.746], [5.413, 7.018, 7.853], [4.871, 3.934, 8.777], [4.242, 9.88, 2.211], [8.501, 6.865, 7.749], [2.73, 6.49, 9.779], [0.856, 7.654, 2.046], [10.828, 2.589, 3.263], [3.637, 9.762, 6.934], [6.342, 7.62, 10.763], [9.67, 1.168, 6.192], [5.938, 4.329, 0.759], [7.243, 10.396, 0.589], [7.924, 3.78, 3.507], [2.874, 4.16, 0.893], [6.94, 11.089, 3.838], [10.98, 4.513, 0.537]], "O": [[9.0, 2.305, 4.492], [10.9, 9.359, 1.283], [8.282, 10.607, 5.422], [1.017, 0.698, 10.184], [6.902, 2.915, 1.918], [6.559, 4.458, 4.987], [3.565, 3.269, 5.651], [5.763, 1.657, 4.396], [8.713, 5.673, 3.69], [0.777, 5.527, 6.577], [3.742, 2.13, 8.789], [8.653, 0.754, 10.739], [3.082, 10.515, 0.487], [5.082, 6.57, 3.319], [3.007, 10.543, 8.799], [0.527, 1.668, 5.038], [8.527, 0.053, 8.056], [10.363, 6.458, 1.149], [10.978, 0.973, 1.874], [8.491, 10.879, 2.313], [9.923, 6.281, 9.157], [1.802, 9.263, 5.851], [6.612, 5.334, 8.109], [2.412, 6.049, 1.923], [8.344, 8.435, 0.33], [4.408, 3.97, 2.461], [7.155, 8.153, 8.818], [7.047, 7.787, 6.324], [1.412, 7.756, 11.019], [7.087, 6.007, 0.779], [6.17, 0.013, 9.97], [3.712, 2.08, 0.634], [5.755, 8.924, 1.104], [0.067, 0.177, 7.46], [3.686, 5.554, 7.956], [4.306, 7.868, 6.295], [10.893, 7.521, 3.881], [1.21, 3.139, 1.587], [5.257, 9.777, 4.113], [9.533, 3.609, 1.89], [5.843, 0.275, 1.94], [8.918, 2.642, 7.621], [1.567, 4.892, 10.459], [6.73, 3.1, 10.235], [1.936, 7.913, 8.25], [6.061, 2.601, 7.497], [4.536, 7.609, 9.69], [9.212, 5.208, 6.64], [9.977, 3.449, 10.182], [2.933, 5.923, 4.668], [9.758, 8.274, 6.673], [10.786, 10.338, 3.969], [2.891, 0.513, 3.004], [5.499, 10.755, 6.989], [4.373, 4.863, 10.657], [2.753, 8.457, 2.946], [2.901, 0.604, 6.303], [0.482, 4.288, 4.131], [7.847, 8.39, 3.486], [0.836, 2.992, 7.666], [10.839, 9.386, 9.42]]}}, "structure_relaxed_by_dft": {"cubic_cell_side_angstrom": 11.08, "positions_angstrom": {"Ge": [[10.18, 10.563, 2.311], [3.333, 6.789, 3.162]], "In": [[0.374, 9.078, 7.374], [7.262, 1.484, 8.875], [1.802, 1.11, 1.075], [8.415, 2.67, 0.38], [7.275, 9.695, 7.243], [4.255, 0.629, 10.168], [1.514, 3.566, 5.766], [10.174, 7.774, 10.562], [2.458, 6.73, 6.539], [4.599, 4.56, 4.464], [8.413, 6.968, 2.067], [4.707, 1.882, 2.549], [6.016, 7.918, 4.537], [1.886, 1.268, 8.145], [9.408, 8.843, 4.717], [10.413, 5.779, 4.942], [10.17, 0.302, 9.407], [1.667, 11.005, 4.646], [4.755, 1.544, 6.211], [10.49, 4.329, 8.307], [1.81, 9.549, 10.16], [7.528, 3.911, 6.703], [5.405, 6.982, 7.823], [4.891, 3.914, 8.755], [4.221, 9.856, 2.203], [8.472, 6.811, 7.737], [2.727, 6.453, 9.75], [0.848, 7.627, 2.04], [10.796, 2.599, 3.256], [3.642, 9.729, 6.897], [6.319, 7.605, 10.728], [9.666, 1.165, 6.17], [5.888, 4.334, 0.772], [7.222, 10.367, 0.591], [7.889, 3.792, 3.492], [2.839, 4.142, 0.867], [6.91, 11.053, 3.841], [10.918, 4.513, 0.54]], "O": [[8.967, 2.346, 4.52], [10.877, 9.339, 1.284], [8.267, 10.591, 5.423], [1.024, 0.709, 10.149], [6.853, 2.904, 1.919], [6.542, 4.477, 4.984], [3.561, 3.254, 5.643], [5.752, 1.668, 4.381], [8.682, 5.684, 3.694], [0.782, 5.513, 6.578], [3.748, 2.125, 8.744], [8.626, 0.754, 10.726], [3.074, 10.481, 0.479], [5.081, 6.538, 3.283], [3.009, 10.511, 8.758], [0.528, 1.667, 5.017], [8.526, 0.015, 8.061], [10.316, 6.45, 1.155], [10.942, 0.979, 1.873], [8.456, 10.869, 2.319], [9.905, 6.259, 9.148], [1.805, 9.207, 5.824], [6.627, 5.305, 8.079], [2.398, 6.021, 1.9], [8.321, 8.428, 0.339], [4.369, 3.968, 2.45], [7.146, 8.123, 8.802], [7.045, 7.752, 6.3], [1.418, 7.719, 10.995], [7.068, 5.986, 0.772], [6.159, 11.072, 9.931], [3.693, 2.088, 0.615], [5.723, 8.882, 1.112], [0.086, 0.162, 7.424], [3.697, 5.526, 7.909], [4.314, 7.837, 6.253], [10.862, 7.515, 3.877], [1.183, 3.133, 1.574], [5.217, 9.758, 4.116], [9.48, 3.605, 1.896], [5.816, 0.273, 1.924], [8.909, 2.593, 7.624], [1.519, 4.864, 10.387], [6.65, 3.079, 10.204], [1.944, 7.893, 8.24], [6.069, 2.581, 7.461], [4.518, 7.595, 9.649], [9.213, 5.166, 6.635], [9.91, 3.444, 10.159], [2.924, 5.909, 4.648], [9.735, 8.216, 6.662], [10.752, 10.319, 3.977], [2.874, 0.522, 2.985], [5.501, 10.722, 6.968], [4.334, 4.878, 10.615], [2.739, 8.436, 2.936], [2.901, 0.593, 6.267], [0.487, 4.298, 4.112], [7.802, 8.4, 3.48], [0.834, 2.971, 7.643], [10.82, 9.37, 9.403]]}}, "run_times": ["melt and quench on the learned potential PET-MAD-S 1.6, 6 runs (101 atoms): 2,696 to 5,294 s each on 16 vCPUs (AMD EPYC, Intel Xeon).", "r²SCAN+rVV10 relaxation in VASP, 5 runs (101 atoms): 759 to 4,600 s each on 16 vCPUs (AMD EPYC, Intel Xeon).", "r²SCAN response to a field in VASP, 3 runs (101 atoms): 1,320 to 3,219 s each on 16 vCPUs (AMD EPYC, Intel Xeon).", "r²SCAN+rVV10 force constants in VASP, 3 runs (101 atoms): 1,331 to 1,507 s each on 16 vCPUs (AMD EPYC, Intel Xeon).", "r²SCAN+rVV10 elastic constants in VASP, 5 runs (101 atoms): 2,114 to 3,311 s each on 16 vCPUs (AMD EPYC, Intel Xeon).", "HSE06 levels in VASP, 3 runs (101 atoms): 249 to 417 s each on 16 vCPUs (AMD EPYC, Intel Xeon).", "r²SCAN optical spectrum in VASP, 3 runs (101 atoms): 1,136 to 2,401 s each on 16 vCPUs (AMD EPYC, Intel Xeon)."]}